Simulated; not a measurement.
{"formula": "FeCo2Ir", "space_group": "Fm-3m", "property": "relaxed structure and formation energy", "method": {"name": "r²SCAN", "program": "dft", "known_error": "On magnetic metals in our tests, it missed measured formation enthalpies by 0.08 eV per atom and volumes by 2% on average. Its competing phases and elements may have used any of our builds. Put on one zero, their energies agreed within 0.13 meV per atom in nine of ten, but about one magnetic run in fifty ended in another state."}, "notes": ["A learned potential took the relaxation's first steps, and DFT finished it. No distortion of lower symmetry was looked for, except any that an order of spins or orbitals brings, so the crystal may be unstable against one.", "The values with spin–orbit coupling rest on a further run, with no atom moved and the spins started along c. All the others leave it out.", "The hull is built from a list of measured and predicted phases of these elements, in the same method. Most of those were relaxed by a learned potential and then loosely by DFT, which in a few left the potential's cell as it was.", "In our tests the cohesive energies of 22 transition metals missed by 0.4 eV per atom on average, and a compound carries its elements' errors in proportion.", "The states at the Fermi level are averaged over about 0.1 eV.", "The formation energy is relative to ferromagnetic bcc Fe, ferromagnetic fcc Co (lower in r²SCAN than its usual form) and fcc Ir.", "Our list of phases has no other structure of this formula, so none was compared.", "r²SCAN puts the magnetic metals Cr, Fe and Co too low in energy beside many of their compounds, so one that has been made can seem unstable, most of all where that element is among its competing phases. In our tests, the formation energies of CoSb, Co₂P, Zr₂Co, HfCo₂, FeGe, FeSi and Cr₃Si lay about 0.1 to 0.2 eV per atom above measured ones, but those of Pt's alloys with Cr or Fe (CrPt₃, FePt, FePt₃ and Fe₃Pt) lay about as far below.", "The magnetic orders were compared without spin–orbit coupling, which is strong on Ir, and can change which is lowest.", "r²SCAN can give a metal moments that are too large, or that the real one lacks, and can choose the wrong order."], "structure": {"cell": {"a": 5.829}, "sites": [["Fe", "4a", 0, 0, 0], ["Co", "8c", 0.25, 0.25, 0.25], ["Ir", "4b", 0.5, 0.5, 0.5]], "relaxed_in": "r²SCAN", "before_relaxation": {"source": "a calculated one from the Alexandria database", "space_group": "Pmmn", "origin_choice": 2, "cell": {"a": 4.117, "b": 5.158, "c": 4.417}, "sites": [["Fe", "2a", 0.25, 0.25, 0.1741], ["Co", "4e", 0.25, 0.5011, 0.6653], ["Ir", "2b", 0.25, 0.75, 0.1698]]}}, "values": {"formation_energy_eV_per_atom": -0.061, "energy_above_hull_meV_per_atom": 54, "cohesive_energy_eV_per_atom": 5.37, "band_gap_eV": 0.0, "states_at_fermi_level_per_eV_per_atom": 0.82, "unenhanced_sommerfeld_coefficient_mJ_per_K2_per_mol_of_atoms": 1.94, "density_g_per_cm3": 12.27, "volume_Å3_per_atom": 12.38, "magnetic_order": "ferromagnetic", "kind_of_order_is_decided_in_this_method": true, "net_moment_μB_per_formula_unit": 8.03, "formation_energy_with_spin_orbit_eV_per_atom": -0.065, "band_gap_with_spin_orbit_eV": 0.0, "states_at_fermi_level_with_spin_orbit_per_eV_per_atom": 0.8, "dimensions_of_bonding": 3, "is_polar": false, "nearest_neighbours_Å": {"Co–Ir": 2.52, "Fe–Co": 2.52}, "neighbours": {"Fe": "8 Co at 2.52 Å and 6 Ir at 2.91 Å", "Co": "4 Fe at 2.52 Å, 4 Ir at 2.52 Å and 6 Co at 2.91 Å", "Ir": "8 Co at 2.52 Å and 6 Fe at 2.91 Å"}, "lowest_mixture_of_other_formulas": [{"formula": "Fe3Co4", "space_group": "I4/mmm", "share_of_atoms": 0.5, "formation_energy_eV_per_atom": -0.189, "structure_is_from": "Alexandria"}, {"formula": "FeIr7", "space_group": "Fm-3m", "share_of_atoms": 0.286, "formation_energy_eV_per_atom": -0.071, "structure_is_from": "Alexandria"}, {"formula": "Co", "share_of_atoms": 0.214}], "energy_above_that_mixture_meV_per_atom": 54}, "notes_on_the_results": {"notes": ["The crystal's relaxation began in space group Pmmn with 8 atoms in the primitive cell, and ended within 0.03 Å of the higher symmetry of space group Fm-3m."]}, "run_times": {"relaxation_and_ground_state": ["The learned potential PET-OMat, first guess at the structure, which DFT may not use (8 atoms): 12 s on 4 vCPUs (AMD EPYC).", "r²SCAN single point, 16 runs (8 atoms): from 12 s (420 k-points, light settings) to 43 s (480 k-points, spin-polarised, light settings) on 4 vCPUs (Intel Xeon), summing to 7.3 min.", "r²SCAN single point, 14 runs (spin-polarised): from 10 s (8 atoms, 420 k-points, light settings) to 79 s (16 atoms, 245 k-points, light settings) on 16 vCPUs (Intel Xeon), summing to 6.7 min.", "r²SCAN relaxation, 9 runs (spin-polarised): from 12 s (16 atoms, 210 k-points, 2 steps) to 83 s (8 atoms, 392 k-points, 11 steps) on 16 vCPUs (Intel Xeon), summing to 5.2 min.", "r²SCAN single point with band energies (4 atoms, 16×16×16 k-mesh, bands at 621 k-points, spin-polarised): 26 s on 16 vCPUs (Intel Xeon).", "r²SCAN single point with density of states (4 atoms, 14×14×14 k-mesh, spin-polarised): 16 s on 16 vCPUs (Intel Xeon).", "r²SCAN+SOC single point with density of states (4 atoms, 14×14×14 k-mesh): 91 s on 16 vCPUs (Intel Xeon).", "Together these used 4.2 vCPU-hours."]}}